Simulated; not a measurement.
{"formula": "Am2MoN4", "space_group": "Fddd", "property": "electric field gradients and quadrupole couplings", "method": {"name": "r²SCAN", "program": "dft", "known_error": "In our tests on 74 crystals, none a known magnet or with a U, 83 quadrupole couplings lay typically 10% from the measured ones, but small ones can be far off, and in four salts with nearly degenerate d orbitals Fe's Mössbauer splittings were mostly 1.6 to 3 times too large."}, "notes": ["The gradients are for atoms at rest. Vzz is the tensor's principal value of largest size. A coupling is the size of eQVzz/h, for the isotope's tabulated quadrupole moment Q (Stone, IAEA, INDC(NDS)-0833, 2021).", "Spin–orbit coupling is left out, which can move the gradients at and beside Am. In our tests it moved some heavy elements' by next to nothing, and Bi's in Bi₂Se₃ by over half.", "The gradients are those of the magnetic state, whose order, uneven filling of the orbitals or slight distortion can give a site a gradient or an asymmetry that the structure's symmetry forbids. Where it makes a site's atoms differ, the largest is given. An NQR line leaves out the hyperfine field of that order, which would split it.", "The remaining notes are on the crystal's structure and ground state.", "Nearly all the compounds of Am from which the hull is built are copies of like elements' compounds, so a missing competing phase is likelier than usual.", "A partly filled 5f shell has several states in r²SCAN, and a calculation can end in one that is up to 0.1 eV per atom above the lowest, with another gap and another ranking of the magnetic orders. In our tests, r²SCAN's volumes for metals with moments on americium ran from 4 to 15% too large. In our tests against measurement, r²SCAN bound trivalent americium too weakly, by about 0.8 eV for each Am atom, and tetravalent by 0.4. So it can make americium divalent where it really isn't.", "The ground state's moments on americium are the spins alone, without the orbital moments that spin–orbit coupling brings. In trivalent americium, the usual kind, the orbital moment cancels the spin, so americium may really have no moment.", "DFT can miss strong correlation in the 5f bands of americium, so the real states at the Fermi level may be quite different.", "r²SCAN can give a metal moments that are too large, or that the real one lacks, and can choose the wrong order."], "caution": "Some of these results are doubtful; see the notes after them.", "structure": {"origin_choice": 2, "cell": {"a": 6.514, "b": 10.436, "c": 12.705}, "sites": [["Am", "16f", 0.125, 0.4398, 0.125], ["Mo", "8a", 0.125, 0.125, 0.125], ["N", "32h", 0.0386, 0.2615, 0.4503]], "relaxed_in": "r²SCAN", "starting_structure": "a guess, made by putting other elements into another crystal's structure, with its cell estimated from like compounds, by learned potentials and a fit to DFT's volumes"}, "values": {"sites": {"Am": {"Vzz_1e21_V_per_m2": null}, "Mo": {"Vzz_1e21_V_per_m2": -8.31, "asymmetry": 0.99, "isotope": "95Mo", "quadrupole_coupling_size_MHz": 4.42, "highest_NQR_line_MHz": 1.17}, "N": {"Vzz_1e21_V_per_m2": -1.82, "asymmetry": 0.49, "Vzz_axis": "at 21° to its shortest bond (to Mo)", "isotope": "14N", "quadrupole_coupling_size_MHz": 0.901, "highest_NQR_line_MHz": 0.787}}}, "ground_state": {"method": "r²SCAN", "program": "dft", "energy_above_hull_meV_per_atom": 0, "magnetic_order": "ferromagnetic"}, "notes_on_the_results": {"notes": ["In 10²¹ V/m², Vzz comes out as −55.7 (asymmetry 0.49) at Am. That isn't given as a value, since the f shell may be partly filled, and this calculation can't be relied on for which of its orbitals are filled.", "By Löwdin's projections, N's p orbital along the axis of Vzz holds 1.35 electrons, and the two across it 1.34 each on average. These counts move charge from anions to cations, so they compare only between sites with like neighbours, and to about 0.03 electron. In our tests an imbalance of under 0.2 electron followed the gradient poorly.", "At Mo, a coarser mesh of k-points may change the gradient by up to a quarter, or by 0.04 × 10²¹ V/m² where it is small.", "Where the asymmetry is near 1, Vzz's sign and axis say little."]}, "run_times": {"this_property": ["r²SCAN single point with electric field gradients, 2 runs (14 atoms, spin-polarised): 34 s (864 k-points) and 52 s (384 k-points) on 16 vCPUs.", "r²SCAN single point (14 atoms, 384 k-points, spin-polarised): 62 s on 16 vCPUs (Intel Xeon).", "Together these used 39 vCPU-minutes."]}}